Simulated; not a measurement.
{"formula": "Sc3MgGa2", "space_group": "P4/mmm", "property": "optical response and colour of a metal", "method": {"name": "r²SCAN", "program": "dft", "known_error": "In our tests on 21 metals, its reflectance near 633 nm missed the measured one by 4 percentage points in the median, but by 19 to 28 in copper, TiN and AuAl₂, and in an earlier test by 38 in VN."}, "notes": ["The spectrum is that of independent particles, without local fields or spin–orbit coupling. The free electrons' damping isn't calculated, but taken as 0.1 eV. The transitions between bands are smeared by 0.1 eV, and their lifetimes, which would smooth peaks and dips, are left out.", "A reflectance is a flat surface's at normal incidence, and the colour is that of its mirror reflection in daylight. They and ε are means over polarisations. The film is free-standing and has that mean ε, and the sunlight is AM1.5G. The sphere is far smaller than the wavelength, and a value for a range is a mean over photon energy.", "The lowest plasmon is taken as the first energy at which ε₁ rises through zero with an ε₂ under 2, or under 5 if that zero is sharp. The strongest peak of energy loss can lie far higher. Over 8 eV ε₁ often grazes zero, so the plasmon can be many eV wide, and another zero could have counted. Its energy hasn't been tested against measurement."], "values": {"unscreened_plasma_energy_of_free_electrons_eV": 2.8, "least_unscreened_plasma_energy_over_polarisations_eV": 2.36, "polarisation_of_plasmon_and_onset": "across c", "lowest_plasmon_eV": 13.74, "interband_onset_eV": null, "reflectance_percent": {"450 nm": 52, "550 nm": 59, "633 nm": 62, "650 nm": 62}, "permittivity_at_633_nm": {"ε1": -5.8, "ε2": 25}, "interband_ε2": {"0.5 eV": 14, "0.75 eV": 22, "1 eV": 32, "1.25 eV": 39, "1.5 eV": 38, "2 eV": 24, "3 eV": 13, "5 eV": 8.8}, "plasmonic_quality_−ε1/ε2_at_633_nm": 0.23, "colour_CIELAB": {"L*": 81, "a*": 0, "b*": 6, "C*": 6}, "sunlight_absorbed_by_an_opaque_piece_percent": 42, "daylight_through_a_10_nm_film_percent": 22, "width_of_hyperbolic_range_eV": 0.0, "absorption_of_a_small_sphere_in_water_um2_per_um3": {"400 to 700 nm": 17, "700 to 1350 nm": 3.4}, "mean_interband_ε2_from_800_to_2500_nm": 30}, "structure": {"cell": {"a": 3.424, "c": 10.213}, "sites": [["Sc", "1a", 0, 0, 0], ["Sc", "2g", 0, 0, 0.3163], ["Mg", "1d", 0.5, 0.5, 0.5], ["Ga", "2h", 0.5, 0.5, 0.1633]], "relaxed_in": "r²SCAN", "starting_structure": "a calculated one from the Alexandria database"}, "ground_state": {"method": "r²SCAN", "program": "dft", "energy_above_hull_meV_per_atom": 84, "magnetic_order": "none"}, "notes_on_the_results": {"notes": ["The free electrons' plasma energy is 2.80 eV (3.0 across c and 2.4 along c). The plasmon is given for light polarised across c, where the crystal conducts best. That polarisation's ε₁ first rises through zero at 0.52 eV, but with an ε₂ of 18 that is too damped to count as a plasmon. The lowest zero that is sharp, or has little loss, is the plasmon at 13.74 eV.", "Up to 8 eV, the mean ε₂ of the transitions between bands has local peaks of 39 at 1.4 eV and 12 at 5.4 eV. For light polarised across c, the ε₂ of the transitions between bands is already over 1 at 0.3 eV, the lowest energy that is looked at, so no onset is given. A clear window, in which it stays under 1 just above the plasmon, is looked for only where the plasmon lies under 5 eV.", "At 633 nm, depending on the polarisation, it reflects 63% across c and 60% along c, a contrast of 3 points.", "Between 0.5 and 5 eV, a small sphere of it in water absorbs with its most prominent peak at 3.93 eV, where its cross-section for each volume is 59 μm² per μm³ and ε is −0.73 + 5.5i for the polarisation that absorbs most. The sphere's plasmon needs ε₁ near −3.5 and a small ε₂.", "From 5.15 eV to 5.40 eV, ε₁ is negative for one polarisation and positive for another, and that is the widest of several such stretches. But to count as hyperbolic it has to be larger in size than ε₂ in both, and no such range is 0.05 eV wide. Within that stretch it comes nearest at 5.24 eV, where ε is 1.4 + 9.5i across c and −2.4 + 13i along c."]}, "run_times": {"this_property": ["r²SCAN single point with independent-particle optics (6 atoms, 486 k-points, 86 bands, k·p interpolation between the k-points): 77 s on 4 vCPUs (Intel Xeon)."]}}